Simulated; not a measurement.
{"material": "amorphous SiO₂/largely crystalline HfO₂ with an oxide layer of 75% Lu and 25% Ho", "family": "dipole layers between amorphous silica and largely crystalline hafnia", "design": {"dopant": "Ho", "codopant": "Lu", "share": 75}, "added_cations_1e14_per_cm2": {"Ho": 1.81, "Lu": 5.44}, "method": "Learned potentials made this structure. NEP89 quenched the two films, and PET-MAD relaxed them, and then, with every mass set to 25 u, melted the middle of the stack at 5000 K, held it at 3200 K for 4.5 ps, cooled it to 1400 K in 9 ps and then to 100 K, and relaxed it. r²SCAN in our DFT code at 500 eV (PAW, Γ point, dipole correction) then relaxed it for up to 12 steps, towards 0.12 eV/Å. Atoms tagged 0 stayed where the potentials put them, and those tagged 2 moved as one body. The undoped stacks' and crystalline oxides' values were calculated beforehand in our DFT code, with the same PAW files. A threshold shift is the vacuum step of a blank, which is the same stack with a layer of HfO₂, less this stack's. The learned potential is poor for open 4f shells, so it melted Y in place of Ho, and only the DFT relaxation tells the two apart. There Ho is trivalent, with its 4f electrons held in the core, so their levels are left out of the gap.", "check_against_measurements": "This method missed its check: for six elements, differences between mean shifts were 0.32 V off, where 0.25 was allowed and predicting no change gives 0.44. That supports a large change's direction, and not its size. The other quantities are unchecked. No measured shift was compared for Ho. No measured shift was compared for Lu.", "limits": "There is no silicon channel, gate metal or fixed charge, and the layer was put at the interface by hand. The potentials have no explicit long-range electrostatics. PET-MAD's energies favour large dipoles more than r²SCAN's do, so it probably exaggerates differences between layers. The slab's free faces can set its gap. The melt's height is fixed by an assumed volume for each oxide, which the added thickness mostly repeats.", "note": "This is one small glass. Its step scatters from glass to glass by 0.6 to 1.2 V, depending on the layer, so only the mean of many is a prediction. A state's shares are as our DFT code divides it among the atoms, and another division would give other shares.", "caution": "Some of these results are doubtful; see the notes after them.", "zero_of_the_shifts": "The blank only adds HfO₂ to HfO₂, which should shift nothing, yet its vacuum step lies 0.26 ± 0.05 V from that of the stack with no layer, for an unknown cause. So the zero of these shifts is unsure by about that much, and those from the blank were mostly more negative than the measured ones. This layer's mean shift is negative from the blank and positive from the stack with no layer, so the calculation doesn't show which way it moves a threshold.", "threshold_shift_of_all_cells_V": {"mean": -0.136, "standard_error": 0.077, "cells": 128, "mean_from_the_stack_with_no_layer": 0.129}, "r2SCAN": {"vacuum_step_hafnia_less_silica_eV": -2.303, "slab_gap_eV": 3.362, "highest_filled_state_shares": {"O": 0.89, "Si": 0.02, "Hf": 0.0, "Lu": 0.09, "Ho": 0.0}, "lowest_empty_state_shares": {"O": 0.41, "Si": 0.0, "Hf": 0.59, "Lu": 0.0, "Ho": 0.0}, "threshold_shift_V": 0.937, "largest_force_left_eV_per_angstrom": 0.448, "dopants": {"Ho": {"effective_coordination_number": 5.16, "oxygen_bond_angstrom": 2.22, "share_of_its_oxygens_on_Si": 0.5, "share_of_its_oxygens_on_Hf": 0.3}, "Lu": {"effective_coordination_number": 5.13, "oxygen_bond_angstrom": 2.194, "share_of_its_oxygens_on_Si": 0.65, "share_of_its_oxygens_on_Hf": 0.39}}, "Si_O_Si_bridges": 40, "oxygens_on_one_Si": 16, "O_O_bonds": 0}, "structure_from_the_learned_potentials": {"cell_angstrom": [10.5, 10.5, 29.0], "elements": "O O O O O Si Si O Si Si Si Si O O O O O O Si O O O Si O Si Si O Si Si O O O O O O Si O O O O Si O O O O Si Si Si O O O Si Si Si O O O O O O O Si O O O Si O O Si Si O O Hf O O O Hf Hf O O O O Hf O O Hf O O Hf O Hf O O O Hf O O O O O Hf Hf O O O O O O O Hf O O O O O O O Hf Hf Hf Hf O O O O O Hf O O Hf Hf O O Hf Hf O O Hf Hf O Hf Hf O O O O O O O Lu O O O Ho Lu Lu O Lu Lu Ho O O Lu O", "tags": "00011101110100101100001110110011101000110001010010101100001001111000111112211211212111211122221112222112222221121112112221112222221211211211122111111111111111111111", "positions_angstrom": [[0.65, 7.372, 8.542], [7.923, 1.244, 8.771], [8.606, 9.774, 5.758], [8.856, 7.863, 13.929], [2.638, 0.249, 11.048], [7.384, 7.32, 9.858], [7.054, 9.508, 6.201], [6.15, 8.328, 10.006], [8.097, 2.876, 9.167], [2.474, 6.914, 12.377], [3.577, 5.791, 7.133], [2.964, 6.782, 16.722], [9.646, 9.429, 8.066], [1.666, 3.479, 5.206], [8.922, 7.852, 10.033], [0.365, 2.667, 7.304], [0.134, 3.694, 12.422], [3.099, 8.471, 12.21], [6.63, 6.561, 6.936], [2.725, 1.775, 6.828], [2.504, 6.864, 6.534], [7.392, 6.573, 8.381], [3.679, 1.484, 14.71], [0.428, 1.506, 10.994], [5.664, 3.626, 11.219], [6.426, 0.661, 8.508], [5.648, 0.564, 9.885], [0.015, 4.084, 14.0], [10.016, 9.482, 6.498], [9.395, 3.806, 5.434], [0.114, 2.753, 14.967], [7.137, 6.455, 11.239], [1.221, 4.928, 14.725], [0.58, 0.2, 6.315], [7.359, 0.274, 12.083], [1.262, 1.297, 7.318], [8.175, 3.65, 7.746], [7.003, 2.709, 5.507], [6.809, 3.398, 10.061], [4.274, 4.278, 10.572], [0.353, 3.848, 6.158], [1.536, 0.612, 8.746], [5.041, 6.431, 7.225], [5.327, 2.14, 11.833], [3.737, 4.37, 6.387], [3.325, 10.077, 12.31], [5.783, 1.675, 5.816], [3.136, 2.977, 5.822], [9.259, 5.06, 14.213], [4.432, 2.27, 5.089], [2.993, 0.374, 13.671], [7.929, 3.869, 6.16], [2.824, 4.9, 10.084], [1.224, 0.306, 10.284], [6.676, 9.743, 7.774], [6.801, 7.912, 6.031], [5.627, 1.62, 7.451], [6.175, 0.134, 5.375], [3.858, 6.232, 12.922], [0.434, 5.36, 6.774], [0.163, 8.031, 6.081], [10.177, 8.472, 9.263], [0.488, 9.371, 10.352], [6.103, 4.469, 12.545], [1.1, 7.058, 13.077], [0.928, 6.899, 6.987], [2.892, 5.455, 8.565], [7.207, 5.324, 6.049], [5.961, 0.677, 11.471], [0.274, 3.118, 10.912], [1.605, 3.811, 10.25], [3.42, 3.086, 14.447], [8.438, 0.24, 19.674], [1.492, 0.046, 21.898], [10.237, 8.152, 23.908], [6.85, 7.238, 17.674], [6.769, 4.912, 17.241], [3.24, 1.463, 22.381], [8.376, 1.009, 17.814], [6.607, 3.098, 16.672], [6.741, 0.093, 23.853], [6.539, 5.641, 15.325], [10.238, 6.712, 22.384], [1.524, 0.084, 18.619], [5.076, 0.851, 17.848], [8.76, 4.493, 19.995], [4.988, 7.826, 22.094], [9.348, 9.055, 19.435], [1.875, 9.322, 20.046], [0.14, 10.277, 15.882], [4.989, 9.299, 23.483], [8.5, 5.298, 21.898], [3.239, 0.094, 23.854], [8.486, 7.824, 22.096], [6.49, 1.058, 16.437], [6.775, 3.937, 19.754], [5.076, 5.409, 18.236], [6.735, 8.152, 23.911], [4.988, 2.577, 22.091], [6.74, 5.342, 23.853], [4.989, 4.049, 23.482], [5.02, 0.318, 19.698], [9.77, 7.443, 16.959], [10.242, 5.343, 23.858], [3.239, 5.344, 23.856], [3.24, 8.154, 23.909], [8.5, 0.046, 21.898], [1.491, 5.296, 21.899], [10.241, 0.092, 23.856], [1.587, 5.62, 19.556], [3.175, 1.272, 20.285], [8.489, 2.575, 22.096], [3.51, 6.304, 20.232], [9.945, 6.292, 20.116], [0.767, 2.445, 17.559], [1.488, 7.824, 22.098], [0.217, 3.905, 19.77], [5.335, 7.637, 19.168], [3.237, 6.714, 22.383], [6.736, 6.713, 22.384], [1.489, 9.299, 23.484], [3.914, 5.999, 15.682], [6.734, 1.256, 20.321], [1.466, 7.642, 19.236], [4.994, 0.05, 21.898], [10.241, 2.902, 23.905], [8.489, 9.298, 23.483], [6.737, 2.903, 23.907], [1.492, 2.575, 22.094], [1.491, 4.048, 23.483], [8.804, 7.368, 18.522], [3.241, 2.902, 23.908], [6.603, 6.594, 20.306], [1.398, 2.2, 19.432], [6.738, 1.465, 22.382], [10.157, 1.336, 20.257], [5.238, 1.22, 14.857], [8.492, 4.048, 23.483], [4.818, 4.544, 19.965], [6.424, 9.322, 19.403], [9.743, 1.402, 16.279], [10.24, 1.461, 22.382], [4.99, 5.299, 21.897], [2.882, 3.81, 19.554], [8.56, 5.196, 18.158], [8.188, 1.097, 15.128], [2.776, 1.294, 16.048], [1.979, 7.849, 15.996], [3.819, 9.09, 19.83], [4.723, 4.763, 14.161], [4.08, 7.816, 17.426], [6.598, 9.567, 15.868], [2.116, 5.584, 17.53], [7.73, 9.695, 13.956], [7.685, 6.177, 13.318], [5.279, 7.721, 11.795], [4.94, 10.035, 12.125], [1.968, 3.526, 16.121], [1.966, 9.91, 16.663], [0.051, 6.996, 14.958], [2.427, 6.251, 10.889], [6.202, 7.853, 13.656], [5.734, 7.669, 15.814], [9.421, 3.3, 10.024]]}, "structure_after_r2SCAN": {"cell_angstrom": [10.5, 10.5, 29.0], "elements": "O O O O O Si Si O Si Si Si Si O O O O O O Si O O O Si O Si Si O Si Si O O O O O O Si O O O O Si O O O O Si Si Si O O O Si Si Si O O O O O O O Si O O O Si O O Si Si O O Hf O O O Hf Hf O O O O Hf O O Hf O O Hf O Hf O O O Hf O O O O O Hf Hf O O O O O O O Hf O O O O O O O Hf Hf Hf Hf O O O O O Hf O O Hf Hf O O Hf Hf O O Hf Hf O Hf Hf O O O O O O O Lu O O O Ho Lu Lu O Lu Lu Ho O O Lu O", "tags": "00011101110100101100001110110011101000110001010010101100001001111000111112211211212111211122221112222112222221121112112221112222221211211211122111111111111111111111", "positions_angstrom": [[0.65, 7.372, 8.542], [7.923, 1.244, 8.771], [8.606, 9.774, 5.758], [8.795, 7.537, 13.844], [2.542, 0.252, 11.116], [7.381, 7.287, 9.854], [7.054, 9.508, 6.201], [6.142, 8.286, 10.018], [8.06, 2.863, 9.141], [2.411, 6.762, 12.371], [3.577, 5.791, 7.133], [2.795, 6.151, 16.634], [9.646, 9.429, 8.066], [1.666, 3.479, 5.206], [8.905, 7.841, 10.032], [0.365, 2.667, 7.304], [0.105, 3.544, 12.343], [3.047, 8.261, 11.911], [6.63, 6.561, 6.936], [2.725, 1.775, 6.828], [2.504, 6.864, 6.534], [7.392, 6.573, 8.381], [3.584, 1.039, 14.648], [0.266, 1.41, 10.898], [5.592, 3.468, 11.14], [6.426, 0.661, 8.508], [5.631, 0.508, 9.868], [-0.134, 3.769, 13.926], [10.016, 9.482, 6.498], [9.395, 3.806, 5.434], [-0.017, 2.412, 14.836], [7.124, 6.35, 11.175], [1.056, 4.624, 14.632], [0.58, 0.2, 6.315], [7.287, 0.057, 12.079], [1.262, 1.297, 7.318], [8.175, 3.65, 7.746], [7.003, 2.709, 5.507], [6.725, 3.322, 9.982], [4.186, 4.083, 10.515], [0.353, 3.848, 6.158], [1.536, 0.612, 8.746], [5.041, 6.431, 7.225], [5.329, 2.005, 11.835], [3.737, 4.37, 6.387], [3.224, 9.845, 12.217], [5.783, 1.675, 5.816], [3.136, 2.977, 5.822], [9.08, 4.717, 14.144], [4.432, 2.27, 5.089], [2.86, -0.151, 13.711], [7.929, 3.869, 6.16], [2.76, 4.742, 10.021], [1.179, 0.263, 10.26], [6.676, 9.743, 7.774], [6.801, 7.912, 6.031], [5.627, 1.62, 7.451], [6.175, 0.134, 5.375], [3.771, 6.133, 13.037], [0.434, 5.36, 6.774], [0.163, 8.031, 6.081], [10.157, 8.452, 9.252], [0.493, 9.313, 10.345], [5.998, 4.355, 12.438], [1.096, 7.054, 13.119], [0.928, 6.899, 6.987], [2.892, 5.455, 8.565], [7.207, 5.324, 6.049], [5.912, 0.516, 11.462], [0.209, 3.023, 10.824], [1.548, 3.645, 10.112], [3.342, 2.604, 14.252], [8.337, -0.307, 19.517], [1.346, -0.656, 21.77], [10.091, 7.45, 23.78], [6.724, 6.704, 17.541], [6.566, 4.529, 16.997], [3.094, 0.761, 22.253], [8.318, 0.646, 17.722], [6.303, 2.734, 16.416], [6.595, -0.609, 23.724], [6.26, 5.378, 15.147], [10.092, 6.01, 22.256], [1.381, -0.526, 18.372], [5.069, 0.361, 17.776], [8.549, 3.85, 19.842], [4.842, 7.124, 21.966], [9.173, 8.494, 19.24], [1.721, 8.762, 19.864], [-0.015, 9.866, 15.607], [4.843, 8.597, 23.355], [8.354, 4.596, 21.77], [3.093, -0.608, 23.726], [8.34, 7.122, 21.968], [6.428, 0.701, 16.353], [6.6, 3.244, 19.762], [4.981, 4.823, 18.174], [6.589, 7.45, 23.783], [4.843, 1.875, 21.963], [6.594, 4.64, 23.725], [4.843, 3.347, 23.353], [4.888, -0.368, 19.559], [9.603, 6.835, 16.858], [10.096, 4.641, 23.73], [3.093, 4.642, 23.728], [3.094, 7.452, 23.78], [8.354, -0.656, 21.77], [1.345, 4.594, 21.771], [10.095, -0.61, 23.728], [1.384, 5.014, 19.486], [3.0, 0.559, 20.15], [8.343, 1.873, 21.968], [3.368, 5.644, 20.117], [9.766, 5.65, 19.992], [0.684, 1.987, 17.404], [1.342, 7.122, 21.969], [0.018, 3.252, 19.667], [5.156, 6.954, 19.068], [3.092, 6.012, 22.255], [6.591, 6.011, 22.256], [1.343, 8.597, 23.355], [3.506, 5.034, 15.721], [6.601, 0.561, 20.206], [1.273, 7.034, 19.22], [4.848, -0.652, 21.77], [10.095, 2.2, 23.777], [8.344, 8.596, 23.355], [6.591, 2.201, 23.779], [1.346, 1.873, 21.966], [1.346, 3.346, 23.355], [8.656, 6.762, 18.43], [3.095, 2.2, 23.78], [6.511, 5.945, 20.171], [1.263, 1.61, 19.246], [6.592, 0.763, 22.254], [10.072, 0.652, 20.128], [5.123, 0.669, 14.795], [8.346, 3.346, 23.354], [4.667, 3.857, 19.841], [6.219, 8.637, 19.257], [9.679, 1.025, 16.145], [10.094, 0.759, 22.253], [4.844, 4.597, 21.769], [2.733, 3.159, 19.423], [8.31, 4.578, 18.02], [8.087, 0.865, 15.031], [2.7, 0.914, 15.999], [1.877, 7.309, 15.954], [3.645, 8.422, 19.643], [4.539, 4.407, 14.022], [4.025, 7.114, 17.221], [6.779, 9.23, 15.864], [1.869, 5.067, 17.51], [7.783, 9.423, 13.875], [7.554, 5.909, 13.236], [5.24, 7.596, 11.75], [4.837, 9.892, 12.054], [1.942, 3.193, 15.972], [1.818, 9.469, 16.372], [-0.065, 6.622, 14.862], [2.325, 5.962, 10.978], [6.174, 7.733, 13.603], [5.753, 7.48, 15.738], [9.344, 3.321, 10.016]]}, "notes_on_the_results": {"known_limit": "Where our DFT code holds a lanthanide's 4f shell in the core, it uses pslibrary's PAW files with an added f projector. That projector was set by agreement with VASP, so a repeat in VASP isn't wholly independent. "}, "run_times": ["melt and quench of 2 cells with the learned potential PET-MAD, 64 runs (164 atoms): 2,231 to 6,120 s each on 4 vCPUs (AMD EPYC, Intel Xeon).", "r²SCAN relaxation in our DFT code, 128 runs (164 atoms): 119 to 1,340 s each on 16 vCPUs (AMD EPYC, Intel Xeon).", "HSE06 single point in our DFT code, 4 runs (164 atoms): 562 to 1,025 s each on 16 vCPUs (AMD EPYC, Intel Xeon)."]}